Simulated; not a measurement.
{"formula": "MnTaMoO6", "space_group": "P4_2nm", "property": "magnetic ground state among collinear orders", "method": {"name": "r²SCAN+U (U = 1.7 eV on Mn and 2.7 eV on Mo)", "program": "dft", "known_error": "On oxides and halides with a U in our tests, it told rightly whether a magnet has a net moment or is an antiferromagnet in 158 of 184, missed measured ordered moments by 0.3 μB on average, and gave an order to 10 of 11 that really have none. Its competing phases and elements may have used one too. Put on one zero, their energies agreed within 0.13 meV per atom in nine of ten, but about one magnetic run in fifty ended in another state."}, "notes": ["The moments are spins alone, and a site's is that within a sphere whose radius is about 0.4 of its atom's shortest bond. That holds only a third to three quarters of a 4d or 5d ion's spin.", "A label such as O3 counts that element's sites, in the structure's order.", "The values with spin–orbit coupling rest on a further run, with no atom moved and the spins started along c. All the others leave it out.", "The gap in r²SCAN+U may be too narrow, but a U on Mo or W can also open a gap in a crystal that is really a metal."], "caution": "Some of these results are doubtful; see the notes after them.", "values": {"magnetic_order": "antiferromagnetic", "kind_of_order_is_decided_in_this_method": true, "net_moment_μB_per_formula_unit": 0.0, "site_moments_μB": {"Mn": [4.08, -4.08], "Mo": [0.61, -0.61], "O3": [0.04, -0.04]}, "with_spin_orbit": {"sizes_of_spin_moments_μB": {"Mn": 4.08, "Mo": 0.61}}, "without_it_on_the_same_k_points": {"sizes_of_spin_moments_μB": {"Mn": 4.08, "Mo": 0.61}}, "list_of_orders": [{"order": "the ground state's order (spins opposed in all of the Mn–Mo pairs at 3.15 Å, half at 3.68 Å, all of the Mn–Mn pairs at 4.70 Å and none of the Mn–Mo pairs at 6.29 Å)", "energy_meV_per_magnetic_atom": -28}, {"order": "spins opposed in none of the Mn–Mo pairs at 3.15 Å, half at 3.68 Å, all of the Mn–Mn pairs at 4.70 Å and all of the Mn–Mo pairs at 6.29 Å", "energy_meV_per_magnetic_atom": -13.8}, {"order": "spins opposed in all of the Mn–Mo pairs at 3.15 Å, none at 3.68 Å, none of the Mn–Mn pairs at 4.70 Å and all of the Mn–Mo pairs at 6.29 Å", "energy_meV_per_magnetic_atom": -8.2}, {"order": "parallel spins", "energy_meV_per_magnetic_atom": 0}, {"order": "Mn opposed to Mo (spins opposed in all of the Mn–Mo pairs at 3.15 Å, all at 3.68 Å, none of the Mn–Mn pairs at 4.70 Å and all of the Mn–Mo pairs at 6.29 Å) (0.5 μB on Mo)", "energy_meV_per_magnetic_atom": 0.2}]}, "structure": {"cell": {"a": 4.704, "c": 9.413}, "sites": [["Mn", "2a", 0, 0, 0], ["Ta", "2a", 0, 0, 0.3401], ["Mo", "2a", 0, 0, 0.6674], ["O", "4c", 0.1888, 0.1888, 0.4999], ["O", "4c", 0.2076, 0.2076, 0.8238], ["O", "4c", 0.2142, 0.2142, 0.1812]], "relaxed_in": "r²SCAN+U (U = 1.7 eV on Mn and 2.7 eV on Mo)", "starting_structure": "a calculated one from the Alexandria database"}, "ground_state": {"method": "r²SCAN+U", "program": "dft", "energy_above_hull_meV_per_atom": 41}, "notes_on_the_results": {"notes": ["By their coarse meshes of k-points, the list's energies can be several meV off.", "Spins are opposed in all of the Mn–Mo pairs at 3.13 Å and in half at 3.68 Å.", "This is the lowest state found from 14 collinear starts. The list's distances and energies, per Mn or Mo atom, are from rougher runs with fewer k-points, on the structure relaxed from parallel spins. With the two compared states relaxed and with the full k-points, this state lies 29 meV per Mn or Mo atom below parallel spins. The list leaves out further states, from −5.1 up.", "The electrons with a U may settle in several states, and this is the lowest that a search found in this cell."]}}